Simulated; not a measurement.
{"formula": "BaYCuSe3", "space_group": "Cmcm", "property": "Seebeck coefficient against doping and temperature", "of": {"carriers": "electrons"}, "method": {"name": "Boltzmann equation at a constant relaxation time, on r²SCAN's bands with spin–orbit coupling and without rVV10", "program": "The DFT code and BoltzTraP2 26.3.1", "known_error": "In our only tests with gaps over 1 eV in r²SCAN, on three oxides and TiCoSb, whose gaps reach 2.2 eV, it fell short of all 14 measured coefficients, typically by a third. Our checks add no k-points between the lines that a note describes, so a value can occasionally be off by several times what they show, above all where many bands cross near an edge, as in a supercell."}, "notes": ["Each mass is that of one parabolic band with as many electrons and the same conductivity or Seebeck coefficient.", "The values without an axis are for grains of all orientations side by side.", "While one sign of carrier conducts, the coefficient depends on how the relaxation time changes with energy, and not on its length. The second set of values has scattering in proportion to the density of states, which in doped crystals missed measurements by more, nearly always falling short, and sometimes had the wrong sign.", "The highest power factor is sought among the dopings of 10¹⁷ to 10²¹ per cm³ that give the coefficient the carriers' own sign, and leave the Fermi level within 0.5 eV of the gap.", "Doping only moves the Fermi level in the static crystal's bands, which is crude at 10²¹ per cm³. Phonon drag and polarons are left out, and whether the crystal can be so doped or so heated isn't calculated.", "The remaining notes are on the crystal's structure and ground state.", "r²SCAN+rVV10 puts Cu's and Ag's filled d levels too high, so such a compound's gap is typically 0.6 to 1.1 eV too narrow, and can close."], "structure": {"cell": {"a": 4.148, "b": 13.908, "c": 10.591}, "sites": [["Ba", "4c", 0, 0.2538, 0.25], ["Y", "4a", 0, 0, 0], ["Cu", "4c", 0, 0.533, 0.25], ["Se", "4c", 0, 0.9321, 0.25], ["Se", "8f", 0, 0.3648, 0.5616]], "relaxed_in": "r²SCAN+rVV10", "starting_structure": "a calculated one from the Materials Project"}, "values": {"net_doping_per_cm3": [1e+18, 1e+19, 1e+20, 1e+21], "seebeck_coefficient_microvolt_per_K": {"300 K": [-435, -242, -85, null], "600 K": [-525, -329, -148, null], "900 K": [-576, -381, -193, -60]}, "seebeck_coefficient_with_scattering_by_density_of_states_microvolt_per_K": {"300 K": [-391, -201, -58, null], "600 K": [-478, -283, -109, null], "900 K": [-527, -332, -147, -24]}, "seebeck_coefficient_by_axis_microvolt_per_K": {"a": {"300 K": [-436, -242, -86, null], "600 K": [-527, -330, -150, null], "900 K": [-580, -385, -197, -70]}, "b": {"300 K": [-437, -244, -86, null], "600 K": [-527, -330, -148, null], "900 K": [-574, -379, -189, -35]}, "c": {"300 K": [-432, -239, -82, null], "600 K": [-520, -324, -142, null], "900 K": [-567, -374, -186, -55]}}, "conductivity_over_relaxation_time_1e18_per_ohm_m_s": {"300 K": [0.049, 0.49, 4.8, null], "600 K": [0.048, 0.48, 4.7, null], "900 K": [0.047, 0.47, 4.6, 39]}, "conductivity_over_relaxation_time_by_axis_1e18_per_ohm_m_s": {"a": {"300 K": [0.081, 0.81, 8.0, null], "600 K": [0.08, 0.8, 7.9, null], "900 K": [0.079, 0.79, 7.8, 73]}, "b": {"300 K": [0.034, 0.34, 3.4, null], "600 K": [0.034, 0.34, 3.4, null], "900 K": [0.033, 0.33, 3.2, 23]}, "c": {"300 K": [0.031, 0.3, 2.9, null], "600 K": [0.029, 0.29, 2.8, null], "900 K": [0.028, 0.27, 2.6, 20]}}, "undoped_seebeck_coefficient_microvolt_per_K": {"600 K": -252, "900 K": -247}, "undoped_seebeck_coefficient_with_scattering_by_density_of_states_microvolt_per_K": {"600 K": -514, "900 K": -482}, "undoped_seebeck_coefficient_by_axis_microvolt_per_K": {"a": {"600 K": -316, "900 K": -310}, "b": {"600 K": -364, "900 K": -318}, "c": {"600 K": -9, "900 K": null}}, "undoped_conductivity_over_relaxation_time_1e18_per_ohm_m_s": {"600 K": 4.5e-05, "900 K": 0.0038}, "undoped_conductivity_over_relaxation_time_by_axis_1e18_per_ohm_m_s": {"a": {"600 K": 7.2e-05, "900 K": 0.0061}, "b": {"600 K": 2.9e-05, "900 K": 0.0025}, "c": {"600 K": 3.2e-05, "900 K": 0.0027}}, "undoped_carriers_of_each_sign_per_cm3": {"600 K": 580000000000000.0, "900 K": 5.4e+16}, "fermi_level_above_the_conduction_band_bottom_eV": {"300 K": [-0.06, 0.0, 0.12, null], "600 K": [-0.19, -0.06, 0.1, null], "900 K": [-0.33, -0.15, 0.07, 0.49]}, "conductivity_mass_in_electron_masses": {"300 K": [0.58, 0.58, 0.59, null], "600 K": [0.59, 0.59, 0.6, null], "900 K": [0.61, 0.61, 0.62, 0.73]}, "seebeck_mass_in_electron_masses": {"300 K": [0.64, 0.64, 0.64, null], "600 K": [0.64, 0.64, 0.64, null], "900 K": [0.65, 0.65, 0.65, 0.68]}, "highest_power_factor_over_relaxation_time_1e10_W_per_m_K2_s": {"300 K": 3.7, "600 K": 10, "900 K": 19}, "doping_at_that_power_factor_per_cm3": {"300 K": 4e+19, "600 K": 1e+20, "900 K": 2e+20}, "seebeck_coefficient_at_that_power_factor_microvolt_per_K": {"300 K": -131, "600 K": -133, "900 K": -134}, "gap_of_these_bands_eV": 1.17}, "ground_state": {"method": "r²SCAN+rVV10", "program": "dft", "energy_above_hull_meV_per_atom": 0, "magnetic_order": "none"}, "notes_on_the_results": {"notes": ["The bands have a gap of 1.17 eV, against a gap of 1.22 eV without spin–orbit coupling.", "Within 0.3 eV of their bottom, the conduction bands have minima at the zone-boundary point k = (0, 1, 0) (one valley). Here k is in the reciprocal axes of the conventional cell. Valleys with a barrier of under 15 meV between them count as one. Where two bands cross, the interpolation can make the crossing look like a valley.", "The sums count the calculated bands' states within 1.2 eV of the band edges, with BoltzTraP2's limit on the Fermi function's argument (fd._FD_XMAX) set to 60. For the second set, our script finds the mean squared velocity at each energy in bins of 0.005 meV, on up to eight randomly shifted k-meshes.", "BoltzTraP2 interpolated the bands from 367 k-points that symmetry leaves distinct, and misses further points near the edges by about 1 meV. The crystal's lattice planes lie up to 10.6 Å apart, so each k-point near a band edge was put on a line of 12 across the zone, at right angles to those planes. As a check, the sums were repeated with lines of half as many, and with a Fourier series that is smoother from one line to the next, each time with other random shifts. That changes the given tables of Seebeck coefficients and conductivities by 5% or less, with a coefficient's size taken as at least 86 μV/K and at most 500. Any that it changes by over 5%, or doesn't give, is null, as is an axis's coefficient wherever its conductivity is. So is any mass or power factor that rests on one, or itself changes by over 10%, or whose best doping isn't settled.", "The undoped values hang on the gap, and the coefficient above all on the assumption that electrons and holes have the same relaxation time. At 600 and 900 K they hold only for a perfect crystal, since a real one's defects can outnumber so few carriers. At 300 K so few carriers cross the gap that they aren't given.", "A Seebeck coefficient is also null where the Fermi level would lie over 0.5 eV beyond the gap, which wasn't calculated."]}, "run_times": {"this_property": ["r²SCAN single point, 2 runs (12 atoms): 16 s (144 k-points) and 19 s (48 k-points) on 4 vCPUs (AMD EPYC).", "r²SCAN single point with band energies, 2 runs (12 atoms, 48 k-points): 17 s (bands at 8 k-points) and 29 s (bands at 52 k-points) on 4 vCPUs (AMD EPYC).", "r²SCAN+SOC single point with band energies, 4 runs (12 atoms, 48 k-points): from 27 s (bands at 34 k-points) to 3.1 min (bands at 212 k-points) on 16 vCPUs, summing to 5.4 min.", "BoltzTraP2, band interpolation and Boltzmann transport, 3 runs (12 atoms, 9 bands): from 9 s (367 irreducible k-points) to 12 s (259 irreducible k-points) on 4 vCPUs (Intel Xeon), summing to 32 s.", "BoltzTraP2, band interpolation and search for valleys (12 atoms, 9 bands, 161 irreducible k-points): 1 s on 4 vCPUs (AMD EPYC).", "Together these used 94 vCPU-minutes."]}}